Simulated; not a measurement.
{"formula": "Na2InPuBr6", "space_group": "R3", "property": "effective masses", "method": {"name": "r²SCAN+rVV10 without spin–orbit coupling or phonons, as the bare bands' conductivity masses, averaged over each edge's carriers at 300 K", "program": "The DFT code and BoltzTraP2 26.3.1"}, "notes": ["A carrier's mass is the harmonic mean over directions.", "The distance to the next band is the least at one k-point, among the states within 0.1 eV of the edge.", "The masses are averaged over magnetic domains.", "A density-of-states mass is that of one band with both spins which would hold as many carriers.", "The moments are held in their order, which a real crystal may have lost at 300 K. Another order, even of nearly the same energy, can halve or double a heavy mass.", "Values are capped at 50 mₑ. A heavier mass is only rough, and the interpolation's noise can make it far too light.", "In reality an actinide's 5f bands are much changed by spin–orbit coupling and by correlation, which are left out, so the figures for any edge that is made of them are only a rough guide.", "Coordinates of k are in the reciprocal axes of the conventional cell.", "The remaining notes are on the crystal's structure and ground state.", "A partly filled 5f shell has several states in r²SCAN, and a calculation can end in one that is up to 0.1 eV per atom above the lowest, with another gap and another ranking of the magnetic orders.", "r²SCAN puts the filled 5f levels of plutonium too high and the empty ones too low, so the real gap may be much wider than r²SCAN's, as it was by 1.5 to 2 eV in our tests of three dioxides.", "With spin–orbit coupling a gap in r²SCAN+rVV10 is usually too narrow, so it needn't be nearer the real one than the gap without.", "r²SCAN+rVV10 can choose the wrong magnetic order, or give one to a crystal that really has none."], "caution": "Some of these results are doubtful; see the notes after them.", "values": {"electron_mass_mₑ": "over 50", "electron_masses_by_direction_mₑ": {"in the ab plane": "over 50", "along c": "over 50"}, "electron_density_of_states_mass_mₑ": 17, "effective_density_of_conduction_states_at_300_K_per_cm3": 1.7e+21, "conduction_bottom_at": "zone-boundary point k = (0, 0.5, 1)", "distance_to_the_next_conduction_band_of_its_spin_eV": 0.01, "distance_to_the_conduction_bottom_of_the_other_spin_eV": 1.69, "hole_mass_mₑ": "over 50", "hole_masses_by_direction_mₑ": {"in the ab plane": "over 50", "along c": "over 50"}, "hole_density_of_states_mass_mₑ": 20, "effective_density_of_valence_states_at_300_K_per_cm3": 2.2e+21, "valence_top_at": "near k = (0.21, 0, 0.26)", "distance_to_the_next_valence_band_of_its_spin_eV": 0.09, "distance_to_the_valence_top_of_the_other_spin_eV": 0.44}, "structure": {"cell": {"a": 7.484, "c": 20.307}, "sites": [["Na", "3a", 0, 0, 0], ["Na", "3a", 0, 0, 0.4845], ["In", "3a", 0, 0, 0.1975], ["Pu", "3a", 0, 0, 0.6778], ["Br", "9b", -0.0036, 0.3403, 0.4165], ["Br", "9b", 0.0148, 0.6113, 0.2527]], "relaxed_in": "r²SCAN+rVV10", "starting_structure": "a calculated one from the Alexandria database"}, "ground_state": {"method": "r²SCAN+rVV10", "program": "dft", "energy_above_hull_meV_per_atom": 41, "magnetic_order": "ferromagnetic", "kind_of_order_is_decided_in_this_method": false}, "notes_on_the_results": {"notes": ["Electrons, whose edge lies at the zone-boundary point k = (0, 0.5, 1): 69 mₑ in the ab plane and 53 along c, with a harmonic mean of 63. Their density-of-states mass, that of one band with both spins which would hold as many carriers as all their valleys do, is 16.7 mₑ. At the edge's own wavevector, the next band of its spin lies 0.04 eV higher. Among the states within 0.1 eV of the edge, that vertical distance falls to about 0.01 eV. The other spin's edge lies about 1.69 eV higher.", "The valence band comes within 0.02 eV of its top at the zone-boundary point k = (0, 0.5, 1) too.", "Holes, whose edge lies at a point near k = (0.21, 0, 0.26): 830 mₑ in the ab plane and 630 along c, with a harmonic mean of 750. Their band comes within 0.02 eV of that edge at the zone-boundary point k = (0, 0.5, 1), where the gap counts as direct. Their density-of-states mass, that of one band with both spins which would hold as many carriers as all their valleys do, is 20.0 mₑ. At the edge's own wavevector, the next band of its spin lies 0.18 eV lower. Among the states within 0.1 eV of the edge, that vertical distance falls to about 0.09 eV. The other spin's edge lies about 0.44 eV lower.", "HSE06 puts the valence top at zone-boundary point k = (0, 0, 1.5), so the holes' masses may differ from these.", "The gap of these bands, 1.09 eV, is well under HSE06's, 2.71, so their edges may be other states than the real ones, or have other shapes.", "The remaining notes are on the crystal's structure and ground state.", "The ground state's moments on plutonium are the spins alone, without the orbital moments that spin–orbit coupling brings. The real moments on plutonium, and their order, may be quite different, or they may vanish.", "The magnetic order is undecided, since the lowest states are too close to rank with confidence.", "A distortion to a lower symmetry strains the crystal by up to 0.4% and shifts atoms by up to 0.04 Å, which is averaged out in the structure that is given."], "on_the_method": {"known_error": "We have no test on magnets or on bands as narrow as its electrons' and holes', whose masses depend strongly on the functional, and whose real carriers often hop as small polarons."}}, "run_times": {"this_property": ["r²SCAN+rVV10 single point with band energies, 5 runs (10 atoms, 5×5×5 k-mesh, spin-polarised): from 4.4 min (bands at 1 k-point) to 6.7 min (bands at 320 k-points) on 16 vCPUs (Intel Xeon), summing to 28 min.", "BoltzTraP2, band interpolation and Boltzmann transport (10 atoms, 7 bands, 172 irreducible k-points): 3 s on 4 vCPUs (AMD EPYC).", "Together these used 7.4 vCPU-hours."]}}